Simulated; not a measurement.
{"step": "AlH2(N(CH3)3)* → AlH(N(CH3)3)* + H*", "face": "Rh(111)", "about": "Part of a network of reactions for the thermal atomic layer deposition of Rh on itself. The slab was cut from the crystal at rev-vdW-DF2's lattice (a = 3.811 Å), and is 6.6 Å thick, with its lowest 50% of atoms held. In rev-vdW-DF2's tests of this slab with Cl, CO and an adatom, a finer k-mesh than the energies' moved an energy of adsorption by up to 0.01 eV (0.6%), a wider cell (where the site was the same) by 0.04 eV (2.1%), and more held layers by 0.06 eV (3.0%), where the percentages are of those energies' mean size. The clean slab has no moment in rev-vdW-DF2, but r²SCAN+rVV10 has a magnetic state that is 3 meV an atom lower, which isn't used.", "method": "Plane-wave PAW DFT in our DFT code. rev-vdW-DF2 made the structures and vibrations, from starts that learned potentials proposed, and r²SCAN+rVV10, optB88-vdW and RPBE are single points on those structures. optB88-vdW is close kin to rev-vdW-DF2, so their agreement shows little, and RPBE has no dispersion, so it binds large fragments too weakly. A star marks what is adsorbed. Each fragment is alone in its cell on a clean face, where a film that grows is crowded and rough. Energies are electronic, with no zero-point energy unless they say so. The slab is Rh64, with its lowest 32 atoms held, in a cell of 1.01 nm² by 25 Å, with a dipole correction. Its k-mesh is 2×2 shifted for structures and 3×3 shifted for energies, which are extrapolated from a Gaussian smearing of 0.2 eV. Each energy had a search for lower electronic states. rev-vdW-DF2's also tested for a magnet, and the other methods have spin only where it found one. Wavenumbers are with the slab held still, so by the reduced mass the stretch of a bond to one of its atoms is too low, by up to about half where that atom is much the lighter. Reactants and products are each at their lowest found, and apart, from runs that aren't among those timed here. Atoms count as bonded within 1.22 times the sum of their covalent radii plus 0.1 Å, and hollows of different stacking aren't told apart.", "search": "The learned potential PET-MAD began 18 scans and 40 guesses with the bonds half made, and refined the lowest, which it also tried at 24 other places. Another learned potential climbed from 32 copies of the lowest tops. DFT tried 2 of the lowest paths, and a lower one may exist. Moves between sites and conformers are taken to be faster than the step. One calculator jumped between all these structures, which is the likely cause of any warning on its trajectory's energy.", "known_errors": ["Against 15 barriers of small molecules on Ru, Rh, Ir and NiAl, derived from measurements (three are those of functionals that match molecular beams, one of them RPBE), the mean absolute error was 0.41 eV (46% of the mean size) in rev-vdW-DF2, 0.50 (55%) in r²SCAN+rVV10, 0.35 (39%) in optB88-vdW and 0.16 (18%) in RPBE. On average rev-vdW-DF2 put the 7 from the gas 0.56 eV (77%) too low, the 5 splittings on the surface 0.29 eV (31%) too low and the 3 recombinations 0.28 eV (22%) too high. In rev-vdW-DF2, 29 differences between them of over 0.2 eV (0.87 on average) were 58% off, and 86% had the right sign. So rev-vdW-DF2 missed our pass mark (0.2 eV and 25%, with differences under 50% off and 85% right in sign). RPBE met it. Trends between faces are barely tested. No measured case had a halogen, a precursor or a large ligand, or was on Mo or a silicide.", "In all 26 whole reactions that were checked against tabulated enthalpies (of metal halides, carbonyls and RuO₄), all four methods put the way from the gaseous precursor to the film too far uphill, by a mean 1.6 to 1.9 eV a molecule (47% to 57% of the mean size). Their spread doesn't show this error, and how it's shared among the steps is unknown.", "A random 162 steps were searched again on PET-MAD alone, about three times as hard and from another seed. In rev-vdW-DF2 its top was over 0.1 eV lower (about 14% of a typical barrier) in 24, and that much higher in 11. Only 10 of the lower ones were converged saddles that lead to the products, and those were at most 0.5 eV lower.", "As a test of the program alone, VASP made r²SCAN+rVV10 single points on the same structures for 1099 steps of smaller fragments without spin. Its barriers differed from our DFT code's by a mean 0.004 eV (0.6% of their mean size), and by at most 0.03."], "outcome": "The top is a saddle that was converged on DFT's forces, with a negative curvature along its mode. DFT relaxations from its two sides gave the structures before and after it. Those could stop at 0.05 eV/Å, so either may be a shelf and no true minimum.", "top_above_the_reactants_eV": {"rev-vdW-DF2": 0.05, "r²SCAN+rVV10": 0.06, "optB88-vdW": 0.06, "RPBE": 0.05, "range": "0.01 eV, of values near zero (0.01 eV without RPBE)"}, "reaction_energy_eV": {"rev-vdW-DF2": -0.07, "r²SCAN+rVV10": -0.04, "optB88-vdW": -0.04, "RPBE": -0.08, "range": "0.04 eV, of values near zero (0.03 eV without RPBE)", "signs": "agree"}, "rates": {"about": "By transition-state theory, at kT/h over the highest in free energy of the top and the two sides, with no tunnelling, diffusion or count of equivalent paths. Where two fragments meet, a constant is per site, and is to be multiplied by both coverages. The adsorbate's atoms vibrate harmonically on a rigid slab, with imaginary modes and those under 50 cm⁻¹ raised to that, which understates the entropy of what is loosely bound.", "°C": [200, 300, 400], "forward": "In every method its free energy only falls, so it's at the theory's ceiling of kT/h, about 1e13 per s.", "backward": {"rev-vdW-DF2_zero_point_change_to_the_top_eV": -0.03, "rev-vdW-DF2_prefactor_over_the_top_at_300_°C_per_s": "2.3e+13", "log10_rate_constant_per_s": {"rev-vdW-DF2": [12.1, 12.3, 12.5], "r²SCAN+rVV10": [12.3, 12.5, 12.7], "optB88-vdW": [12.4, 12.6, 12.7], "RPBE": [12.0, 12.3, 12.5], "range": [0.4, 0.3, 0.2], "range_without_RPBE": [0.3, 0.3, 0.2]}}}, "in_rev-vdW-DF2": {"apart": {"AlH2(N(CH3)3)*": "Al to 3 Rh; H to 1 Rh (×2)", "AlH(N(CH3)3)*": "Al to 3 Rh; H to 1 Rh", "H*": "H to 3 Rh"}, "along_the_path": {"before": {"eV_against_the_top_on_the_structures_mesh": -0.05, "parting_Al1–H16_Å": 1.92, "bonded": "Al to 3 Rh; H to 1 Rh (×2)"}, "top": {"eV_against_the_top_on_the_structures_mesh": 0.0, "parting_Al1–H16_Å": 2.45, "bonded": "Al to 3 Rh; H to 1 Rh (×2)"}, "after": {"eV_against_the_top_on_the_structures_mesh": -0.15, "parting_Al1–H16_Å": 3.24, "bonded": "Al to 3 Rh; H to 1 Rh; H to 3 Rh"}}, "at_the_top": {"bonds_to_the_slab_Å": {"Al1–Rh(s)": [2.35, 2.36, 2.38], "H15–Rh(s)": [1.65], "H16–Rh(s)": [1.62]}, "own_bonds_Å": {"Al1–N6": 2.0, "C2–N6": 1.49, "N6–C7": 1.49, "N6–C11": 1.49, "Al1–H15": 1.95}, "bader_charge_e": 1.51, "bader_charges_e": {"Al1": 2.01, "C2": 0.27, "N6": -1.17, "C7": 0.27, "C11": 0.28}, "work_function_eV": {"clean": 5.43, "with_it": 3.0}, "d_band_centre_of_the_bonded_atoms_when_clean_eV": -1.77, "largest_move_of_a_slab_atom_Å": 0.16, "wavenumbers_cm-1": "395i 30 40 49 141 149 159 163 231 262 268 281 283 338 405 407 413 555 664 795 973 979 1037 1084 1084 1225 1226 1227 1395 1395 1424 1431 1433 1435 1452 1454 1463 1701 1798 2929 2931 2935 3014 3015 3016 3038 3039 3042", "structure_Å": "Al1 0.00 0.00 1.76; C2 -1.47 0.84 4.02; H3 -1.38 1.86 3.62; H4 -1.64 0.88 5.11; H5 -2.32 0.35 3.52; N6 -0.22 0.08 3.74; C7 -0.34 -1.31 4.24; H8 0.58 -1.87 4.01; H9 -0.50 -1.30 5.34; H10 -1.19 -1.81 3.75; C11 0.95 0.76 4.35; H12 0.82 0.81 5.45; H13 1.03 1.78 3.94; H14 1.86 0.20 4.11; H15 1.72 -0.91 1.75; H16 0.35 2.41 1.50; Rh(s) -1.36 -0.82 0.02; Rh(s) 0.08 1.66 0.09; Rh(s) 1.52 -0.83 0.12"}}, "run_times": ["a search for a fragment's poses with the learned potential PET-MAD (80 atoms): 680 s on 16 vCPUs (AMD EPYC).", "a search for a step's saddles with the learned potential PET-MAD (80 atoms): 586 s on 16 vCPUs (AMD EPYC).", "rev-vdW-DF2 search for a saddle and its ends in our DFT code, with the learned potential PET-MAD choosing the steps (80 atoms): 1,209 s on 16 vCPUs (Intel Xeon).", "rev-vdW-DF2 relaxation of a slab in our DFT code (64 atoms): 27 s on 16 vCPUs (AMD EPYC).", "rev-vdW-DF2 single point on a slab in our DFT code, with a search for lower electronic states, 3 runs (64 to 80 atoms): 18 to 348 s each on 16 vCPUs (AMD EPYC).", "r²SCAN+rVV10 single point on a slab in our DFT code, with a search for lower electronic states, 2 runs (64 to 80 atoms): 101 to 166 s each on 16 vCPUs (AMD EPYC).", "optB88-vdW single point on a slab in our DFT code, with a search for lower electronic states, 2 runs (64 to 80 atoms): 40 to 212 s each on 16 vCPUs (AMD EPYC, Intel Xeon).", "RPBE single point on a slab in our DFT code, with a search for lower electronic states, 2 runs (64 to 80 atoms): 29 to 41 s each on 16 vCPUs (AMD EPYC).", "searches for saddles and their ends with a learned potential, and not DFT (80 atoms): 34 s on one shared H100.", "rev-vdW-DF2 force constants of an adsorbate by finite differences in our DFT code, 3 runs (80 atoms): 388 to 590 s each on 16 vCPUs (AMD EPYC, Intel Xeon)."]}